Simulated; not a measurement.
{"formula": "In2WO6", "space_group": "P2/c", "property": "Bader charges", "method": {"name": "r²SCAN, with Bader's analysis of the density", "program": "our DFT code", "known_error": "In our tests on over 100 crystals, our DFT code's and VASP's mean charges of an element differed by 0.01 e in the median, and by about 0.3 e at most, in perchlorates, where our DFT code's match a calculation with all the electrons."}, "notes": ["Sites are numbered by element in the order of the structure's list, and are given only where an element's atoms differ by 0.05 e or more.", "A Bader charge is not an oxidation state: in a salt it's usually smaller, and in an alloy it also counts how the atoms share the space.", "Our own script averages the atoms' charges, and gives any maximum of the density on a bond between two like atoms of a non-metal or metalloid to those atoms.", "The values leave out spin–orbit coupling.", "The remaining notes are on the crystal's structure and ground state.", "The gap in r²SCAN is typically 20 to 30% too narrow, by our tests."], "values": {"mean_charges_e": {"In": 2.04, "W": 3.13, "O": -1.2}, "charges_of_unlike_sites_e": {"O1": -1.19, "O2": -1.11, "O3": -1.25, "O4": -1.28, "O5": -1.14, "O6": -1.22}, "mean_basin_volumes_Å3": {"In": 11.7, "W": 8.9, "O": 12.8}}, "structure": {"cell": {"a": 7.364, "b": 5.119, "c": 11.677, "beta": 97.7}, "sites": [["In", "2e", 0, 0.2087, 0.25], ["In", "2f", 0.5, 0.2808, 0.25], ["In", "4g", 0.2677, 0.2646, 0.8952], ["W", "4g", 0.2352, 0.2301, 0.6036], ["O", "4g", 0.0018, 0.0914, 0.6172], ["O", "4g", 0.1634, 0.3892, 0.4677], ["O", "4g", 0.1919, 0.484, 0.7259], ["O", "4g", 0.2909, 0.0114, 0.2655], ["O", "4g", 0.3416, 0.0656, 0.0556], ["O", "4g", 0.4696, 0.4099, 0.6252]], "relaxed_in": "r²SCAN", "starting_structure": "a calculated one from the Alexandria database"}, "ground_state": {"method": "r²SCAN", "program": "our DFT code", "energy_above_hull_meV_per_atom": 22, "magnetic_order": "none"}, "notes_on_the_results": {"notes": ["The remaining notes are on the crystal's structure and ground state.", "The crystal lies 22 meV per atom above another structure of this formula, one built by analogy with a form of Fe₂WO₆, in space group Pbcn."]}, "run_times": {"this_property": ["Our DFT code, r²SCAN single point with Bader charges (36 atoms, 100 k-points): 28 s on 16 vCPUs (AMD EPYC)."]}}